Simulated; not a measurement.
{"formula": "Nb2MnAl3", "space_group": "P6_3/mmc", "property": "plasma frequency and Fermi velocity", "method": {"name": "r²SCAN", "program": "The DFT code and BoltzTraP2 26.3.1", "known_error": "In our tests on 28 metals, its plasma frequencies missed the measured ones by 13% in the median and were mostly too high, most of all in the magnets Fe and FeSn, at 1.7 and 2.6 times the measured."}, "notes": ["BoltzTraP2 interpolated the bands from 684 irreducible k-points. The sums over the Fermi surface are at 300 K, without spin–orbit coupling, averaged over magnetic domains. The plasma frequency is Drude's, unscreened. All electrons are taken to have one mean free path λ, which isn't calculated. Correlations that make electrons heavier are left out.", "These are the figures of the magnetic order that is given, and can change much with that order.", "The remaining notes are on the crystal's structure and ground state.", "r²SCAN can give a metal moments that are too large, or that the real one lacks, and can choose the wrong order."], "caution": "The crystal's structure or ground state is in some doubt; see the notes after the results.", "structure": {"cell": {"a": 5.128, "c": 8.188}, "sites": [["Nb", "4f", "1/3", "2/3", 0.0622], ["Mn", "2a", 0, 0, 0], ["Al", "6h", 0.8311, 0.6622, 0.25]], "relaxed_in": "r²SCAN", "starting_structure": "a calculated one from the Alexandria database"}, "values": {"plasma_frequency_eV": 2.38, "rms_fermi_velocity_1e5_m_per_s": 2.57, "resistivity_times_mean_free_path_1e-16_ohm_m2": 23.5, "lowest_plasma_frequency_eV": 2.22, "highest_plasma_frequency_eV": 2.69, "resistivity_times_mean_free_path_along_best_axis_1e-16_ohm_m2": 19.3, "resistivity_times_mean_free_path_along_worst_axis_1e-16_ohm_m2": 26.4}, "ground_state": {"method": "r²SCAN", "program": "dft", "energy_above_hull_meV_per_atom": 0, "magnetic_order": "antiferromagnetic"}, "notes_on_the_results": {"notes": ["The plasma frequency is 2.22 eV in the ab plane and 2.69 along c, with a root mean square of 2.38. On their own k-mesh, these sums have 0.51 states per eV and atom at the Fermi level.", "The resistivity times λ is 26.4 × 10⁻¹⁶ Ω m² in the ab plane and 19.3 along c, with a harmonic mean of 23.5.", "The remaining notes are on the crystal's structure and ground state.", "A non-collinear magnetic order, of which none was calculated, is likely to be lower.", "In its magnetic order, a distortion strains the crystal by up to 0.3%, which is averaged out in the structure that is given."]}, "run_times": {"this_property": ["r²SCAN single point with band energies, 8 runs (24 atoms, 224 k-points, spin-polarised): from 32 s (bands at 52 k-points) to 78 s (bands at 320 k-points) on 16 vCPUs (AMD EPYC), summing to 7.1 min.", "BoltzTraP2, band interpolation and Boltzmann transport, 4 runs (24 atoms, 20 bands): from 4 s (52 irreducible k-points) to 6 s (684 irreducible k-points) on 4 vCPUs (Intel Xeon), summing to 18 s.", "Together these used 1.9 vCPU-hours."]}}